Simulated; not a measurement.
{"formula": "AgIn4", "space_group": "I4/m", "property": "plasma frequency and Fermi velocity", "method": {"name": "r²SCAN", "program": "The DFT code and BoltzTraP2 26.3.1", "known_error": "In our tests on 28 metals, its plasma frequencies missed the measured ones by 13% in the median and were mostly too high, most of all in the magnets Fe and FeSn, at 1.7 and 2.6 times the measured."}, "notes": ["BoltzTraP2 interpolated the bands from 4973 irreducible k-points. The sums over the Fermi surface are at 300 K, without spin–orbit coupling. The plasma frequency is Drude's, unscreened. All electrons are taken to have one mean free path λ, which isn't calculated. Correlations that make electrons heavier are left out."], "values": {"plasma_frequency_eV": 8.79, "rms_fermi_velocity_1e5_m_per_s": 13.0, "resistivity_times_mean_free_path_1e-16_ohm_m2": 8.62, "lowest_plasma_frequency_eV": 8.56, "highest_plasma_frequency_eV": 9.23, "resistivity_times_mean_free_path_along_best_axis_1e-16_ohm_m2": 7.9, "resistivity_times_mean_free_path_along_worst_axis_1e-16_ohm_m2": 9.04}, "structure": {"cell": {"a": 7.251, "c": 4.535}, "sites": [["Ag", "2a", 0, 0, 0], ["In", "8h", 0.2046, 0.3942, 0]], "relaxed_in": "r²SCAN", "starting_structure": "a calculated one from the Alexandria database"}, "ground_state": {"method": "r²SCAN", "program": "dft", "energy_above_hull_meV_per_atom": 80, "magnetic_order": "none"}, "notes_on_the_results": {"notes": ["The plasma frequency is 8.56 eV in the ab plane and 9.23 along c, with a root mean square of 8.79. On their own k-mesh, these sums have 0.42 states per eV and atom at the Fermi level.", "The resistivity times λ is 9.04 × 10⁻¹⁶ Ω m² in the ab plane and 7.90 along c, with a harmonic mean of 8.62."]}, "run_times": {"this_property": ["r²SCAN single point with band energies, 6 runs (5 atoms, 360 k-points): from 12 s (bands at 94 k-points) to 22 s (bands at 320 k-points) on 4 vCPUs (AMD EPYC), summing to 1.9 min.", "r²SCAN single point with band energies, 4 runs (5 atoms, 360 k-points): from 8 s (bands at 644 k-points) to 21 s (bands at 2,486 k-points) on 16 vCPUs (AMD EPYC), summing to 61 s.", "BoltzTraP2, band interpolation and Boltzmann transport, 4 runs (5 atoms, 5 bands): from 11 s (94 irreducible k-points) to 22 s (1,760 irreducible k-points) on 4 vCPUs (Intel Xeon), summing to 56 s.", "BoltzTraP2, band interpolation and Boltzmann transport (5 atoms, 5 bands, 4,973 irreducible k-points): 85 s on 32 vCPUs (AMD EPYC).", "Together these used 73 vCPU-minutes."]}}